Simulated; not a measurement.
{"formula": "K2AgSb", "space_group": "Cmcm", "property": "Mössbauer parameters", "of": {"nucleus": "121Sb"}, "method": {"name": "r²SCAN+rVV10", "program": "dft", "known_error": "In our tests its isomer shifts missed 16 measured ones by 0.5 mm/s on average, and its quadrupole couplings missed 83 measured ones of various elements, three of them Sb's, by 10% in the median."}, "notes": ["The parameters are for atoms at rest. Velocities are for the γ ray of 37.13 keV. The coupling is eQVzz, for the ground level's tabulated quadrupole moment Q of −543 mb (Stone, IAEA, INDC(NDS)-0833, 2021).", "The isomer shift is against InSb, from the density at the nucleus by a straight line that is fitted to the measured shifts of 16 sites. In our tests that line put InSb itself at +0.47 mm/s, and not at zero. How well it ranks similar crystals hasn't been tested.", "Spin–orbit coupling is left out, which can move the gradients at and beside Sb. In our tests it moved some heavy elements' by next to nothing, and Bi's in Bi₂Se₃ by over half.", "The remaining notes are on the crystal's structure and ground state.", "The gap in r²SCAN+rVV10 is typically 20 to 30% too narrow, by our tests."], "values": {"sites": {"Sb": {"isomer_shift_mm_per_s": 1.12, "quadrupole_coupling_mm_per_s": 4.07, "Vzz_1e21_V_per_m2": -9.28, "asymmetry": 0.77, "Vzz_axis": "along a"}}}, "structure": {"cell": {"a": 10.384, "b": 8.28, "c": 6.201}, "sites": [["K", "8g", 0.1718, 0.3523, 0.25], ["Ag", "4a", 0, 0, 0], ["Sb", "4c", 0, 0.7338, 0.25]], "relaxed_in": "r²SCAN+rVV10", "starting_structure": "a calculated one from the Open Quantum Materials Database"}, "ground_state": {"method": "r²SCAN+rVV10", "program": "dft", "energy_above_hull_meV_per_atom": 0, "magnetic_order": "none"}, "notes_on_the_results": {"notes": ["By Löwdin's projections, Sb's valence shell holds 1.73 s and 4.55 p electrons, of which the p orbital along the axis of Vzz holds 1.63 electrons, and the two across it 1.46 each on average. These counts move charge from anions to cations, so they compare only between sites with like neighbours, and to about 0.03 electron. In our tests an imbalance of under 0.2 electron followed the gradient poorly. In a few test crystals an s electron was worth about −19 mm/s of shift, and a p electron +1."]}, "run_times": {"this_property": ["r²SCAN+rVV10 single point with electric field gradients (8 atoms, 144 k-points): 24 s on 4 vCPUs (Intel Xeon).", "r²SCAN+rVV10 single point (8 atoms, 144 k-points): 34 s on 4 vCPUs (Intel Xeon).", "Together these used 3.9 vCPU-minutes."]}}